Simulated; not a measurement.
{"formula": "Sr(NO3)2", "space_group": "Pa-3", "property": "point defect", "of": {"defect": "F on O's site"}, "method": {"name": "HSE06 supercell at one k-point, with the atoms held where r²SCAN left them after a search in PBEsol, and corrected for its size", "program": "VASP 6.6.1, with our DFT code for the band gap and the permittivities, and pydefect 0.10.1 for the correction", "known_error": "Twenty donors' levels were 0.13 eV from measured ones on average, but the eight deeper than 0.1 eV were 0.3 off and the worst 1.2; it binds localised holes less deeply than our study in r²SCAN, by up to 2 eV in the widest gaps."}, "notes": ["Charges from +1 to −1 were calculated, in a supercell of 72 atoms whose images lie 11.0 Å apart. There, at one mean-value k-point, away from Γ, VASP relaxed ten defect structures with PBEsol, and then, with r²SCAN, the best at each charge that the defect held. A relaxation stops, often at its first step in the second functional, once it is predicted to gain under 4 meV more in the first or 8 meV in the second, and that gain is counted. One that runs out of steps may have up to 50 meV left. The size correction (after Kumagai and Oba) uses a static permittivity of 5.6.", "Only the nearest neighbours are listed, so longer bonds may be left out.", "The remaining notes are on the crystal's structure and ground state.", "The gap in r²SCAN is typically 20 to 30% too narrow, by our tests."], "caution": "Some of these results are doubtful; see the notes after them.", "values": {"host_band_gap_eV": 5.88, "stable_charges": [1, 0, -1], "transition_levels": [{"charges": "+1/0", "above_valence_band_eV": 2.12, "below_conduction_band_eV": 3.76}, {"charges": "0/-1", "above_valence_band_eV": 2.69, "below_conduction_band_eV": 3.19}]}, "structure": {"cell": {"a": 7.767}, "sites": [["Sr", "4a", 0, 0, 0], ["N", "8c", 0.3412, 0.3412, 0.3412], ["O", "24d", 0.0273, 0.7296, 0.7806]], "relaxed_in": "r²SCAN", "starting_structure": "a measured one from the Crystallography Open Database"}, "ground_state": {"method": "r²SCAN", "program": "our DFT code", "energy_above_hull_meV_per_atom": 0, "magnetic_order": "none"}, "notes_on_the_results": {"notes": ["VASP then ran HSE06 on three of the defect's structures and on the perfect cell, with the atoms held. Those are the states that were stable in r²SCAN or might become so, and the hybrid hasn't tested any other charge. The valence-band top is the perfect cell's highest level, moved by r²SCAN's step from its k-point to the true top, and the gap of 5.9 eV is HSE06's by our DFT code.", "As the Fermi level rises through the gap, the defect's charge goes from +1 to 0, then −1. (+1/0) lies 2.12 eV above the valence-band top and 3.76 eV below the conduction-band bottom. (0/−1) lies 2.69 eV above the valence-band top and 3.19 eV below the conduction-band bottom.", "Counting from the valence-band top, the study from r²SCAN's energies, in the same gap, has (+1/0) unsettled at 1.13 eV; (0/−1) at 3.61 eV. That study's energy at a charge of 0 isn't plain r²SCAN's, whose self-interaction tends to spread a carrier. The trapped hole's energy is taken from its orbital, as calculated in the same structure without that carrier.", "At a charge of +1, it has 1 N at 1.49 Å, where O had 1 N at 1.25 Å. At a charge of 0, with one unpaired electron and 86% of the atoms' spin on one N and two O, it has 1 N at 2.22 Å and 2 Sr at 2.43 to 2.46 Å, where O had 1 N at 1.25 Å, and lies 0.5 Å off the site. At a charge of −1, it has 2 Sr at 2.39 Å, 1 N at 2.52 Å and 3 O at 2.66 to 2.77 Å, where O had 1 N at 1.25 Å and 1 O at 2.89 Å, and lies 0.9 Å off the site.", "At a charge of 0, HSE06 leaves a force of 2.7 eV/Å, net of any in the perfect cell, on an atom, so that state might gain up to some tenths of an eV by relaxing. With self-interaction taken out, the study in r²SCAN traps a hole 3.61 eV from the valence-band top, at a charge of 0. Methods can differ by half an eV or more on such a carrier, even on one structure.", "In the study in r²SCAN, the last hole at a charge of +1 is bound hardly more deeply, if at all, than one that traps itself in the perfect crystal, which gains 1.00 eV with its self-interaction avoided. So it may belong or pass to the host, and that charge may not be stable. HSE06 often makes so wide a gap too narrow, by a few tenths of an eV or, in the widest, by over 2 eV, so levels may lie further from one edge or both than is given, and one just inside the true gap may be missed."]}, "run_times": {"this_property": ["Our DFT code, r²SCAN single point (36 atoms, 3×3×3 k-mesh): 7 s on 4 vCPUs (Intel Xeon 6975P-C).", "Our DFT code, HSE06 single point (36 atoms, 3×3×3 k-mesh): 44 s on 16 vCPUs (AMD EPYC).", "Our DFT code, HSE06 single point with band energies (36 atoms, 3×3×3 k-mesh, bands at 1 k-point): 76 s on 16 vCPUs (AMD EPYC).", "Our DFT code, r²SCAN single point with band energies (36 atoms, 54 k-points, bands at 4 k-points): 16 s on 4 vCPUs (AMD EPYC).", "Our DFT code, r²SCAN DFPT Γ-point phonons, permittivity and Born charges with their ground state (36 atoms, 3×3×3 k-mesh, further k-points of its own for the field's response): 47 s on 16 vCPUs (AMD EPYC).", "pydefect, finite-size charge corrections, 15 runs: 2 to 3 s each on 4 vCPUs, summing to 40 s.", "Its runs, timed or not, include those on the perfect crystal, and the semilocal search for the defect's structures."]}}